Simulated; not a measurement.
{"series": "Permittivity and gap: perovskite ATiO₃ with 2 Zr for Ti in 8 formula units, with its cations in a quasi-random order, stress-free", "what_changes": "A", "about": "These values are gathered from the members' own records, and the series may have further members that aren't given here. A pair of members is compared in the methods that have both. The methods disagree on it if two put it in opposite orders, each by more than any stated margin, and it's otherwise too close to tell if one is within that margin. Signs are counted likewise. A percentage is null where the mean size is within the margin. Agreement between methods doesn't show that they're right.", "quantities": [{"quantity": "1000 over the mean static permittivity", "methods_and_checks": [{"for": ["Ba", "Pb"], "about": "DFT in VASP at 0 K, in small ordered cells, from structures that the learned potential PET-MAD proposed. Each functional has its own relaxations. A ferroelectric cell's permittivity is that of one frozen domain. So a dopant or strain that makes it more polar can lower it here, and yet raise it at room temperature, by bringing the Curie point nearer. No such permittivity has a check against measurements. Of the checks against measurements that bear on such cells, r²SCAN+rVV10 passed 2 and missed 3, as the members' records say. It missed the check of changes with doping and alloying. A doped cell is one arrangement in one shape of cell, either of which can decide the sign of a change."}, {"for": ["Ca"], "about": "DFT in VASP at 0 K, in small ordered cells, from structures that the learned potential PET-MAD proposed. Each functional has its own relaxations. A ferroelectric cell's permittivity is that of one frozen domain. So a dopant or strain that makes it more polar can lower it here, and yet raise it at room temperature, by bringing the Curie point nearer. No such permittivity has a check against measurements. Of the checks against measurements that bear on such cells, r²SCAN+rVV10 passed 2 and missed 3, as the members' records say. It missed the check of changes with doping and alloying. A doped cell is one arrangement in one shape of cell, either of which can decide the sign of a change. Undoped CaTiO₃'s permittivity in r²SCAN+rVV10 is about 290 to 590 along its axes, against a measured 170 at room temperature (quoted by Železný and others)."}, {"for": ["Sr"], "about": "DFT in VASP at 0 K, in small ordered cells, from structures that the learned potential PET-MAD proposed. Each functional has its own relaxations. A ferroelectric cell's permittivity is that of one frozen domain. So a dopant or strain that makes it more polar can lower it here, and yet raise it at room temperature, by bringing the Curie point nearer. No such permittivity has a check against measurements. Of the checks against measurements that bear on such cells, r²SCAN+rVV10 passed 2 and missed 3, as the members' records say. It missed the check of changes with doping and alloying. A doped cell is one arrangement in one shape of cell, either of which can decide the sign of a change. Undoped SrTiO₃ is slightly ferroelectric here in r²SCAN+rVV10 and PBEsol, but not in the LDA, so a change that undoes this can raise its permittivity. The real crystal isn't polar even when cold, because of its ions' quantum motion, which is left out here."}], "agreement": {"margin": 0.4, "all methods": {"on_each_pair's_order": {"agree": 5, "disagree": 1}}}}, {"quantity": "the permittivity between fields of ±1 MV/cm along the most polarisable axis", "methods_and_checks": ["DFT in VASP at 0 K, in small ordered cells, from structures that the learned potential PET-MAD proposed. Each functional has its own relaxations. Of the checks against measurements that bear on such cells, r²SCAN+rVV10 passed none and missed 1, as the members' records say. A doped cell is one arrangement in one shape of cell, either of which can decide the sign of a change."], "agreement": {"margin": 5.0, "all methods": {"on_each_pair's_order": {"agree": 2, "disagree": 4}}}}, {"quantity": "the gap, in eV", "methods_and_checks": ["DFT in VASP at 0 K, in small ordered cells, from structures that the learned potential PET-MAD proposed. Each functional has its own relaxations, but for the hybrids and any G₀W₀, which are on the r²SCAN+rVV10 structures. Of the checks against measurements that bear on such cells, HSE06 passed 1 and missed none, as the members' records say. A doped cell is one arrangement in one shape of cell, either of which can decide the sign of a change."], "agreement": {"margin": 0.02, "all methods": {"on_each_pair's_order": {"agree": 6, "disagree": 0}}}}]}